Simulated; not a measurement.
{"formula": "Zr2NiP", "space_group": "P2_1/m", "property": "surface energy and work function", "of": {"face": "(1 0 -1)", "termination": "2 Zr, with NiP at 0.72 Å beneath it as cut"}, "method": {"name": "r²SCAN on a slab", "program": "dft", "known_error": "In our r²SCAN tests, work functions were 0.2 eV too low on average and up to 0.7 (37 faces of 16 crystals), and five elements' mean surface energies within 21% of measurement; compounds' are untested."}, "notes": ["The slab has no spin, so any moment that Ni would take up at the face is left out.", "The surface stress is rough: in our test on one face of a metal, it went from 0.8 to 1.9 N/m with the mesh and the thickness.", "The cut breaks 29.4 Zr–Zr (3.30 to 3.34 Å), 7.3 Zr–Ni (2.78 Å) and 7.3 Zr–P (2.76 Å) bonds per nm², for the two new faces together.", "The slab is bare and stoichiometric. A learned potential (PET-OMat) chose its cut and starting positions, from which r²SCAN relaxed it. A reconstruction may have been missed, and no other thickness was tried."], "structure": {"cell": {"a": 5.246, "b": 3.629, "c": 7.472, "beta": 110.1}, "sites": [["Zr", "2e", 0.2152, 0.25, 0.4245], ["Zr", "2e", 0.7203, 0.25, 0.9309], ["Ni", "2e", 0.1487, 0.25, 0.7914], ["P", "2e", 0.6436, 0.25, 0.2889]], "relaxed_in": "r²SCAN", "starting_structure": "a calculated one from the Materials Project", "slab": {"atoms": 24, "thickness_A": 14.7, "surface_cell": {"a": 3.63, "b": 7.51, "gamma": 90.0}}}, "values": {"surface_energy_J_per_m2": 1.7, "work_function_eV": 3.05, "tensile_surface_stress_averaged_over_directions_N_per_m": 1.5, "outer_atoms_move_out_from_slab_middle_A": {"Zr": -0.13}}, "ground_state": {"method": "r²SCAN", "program": "dft", "energy_above_hull_meV_per_atom": 0, "magnetic_order": "none"}, "notes_on_the_results": {"notes": ["Another cut of this face gives 1.81 J/m²."]}, "run_times": {"this_property": ["The learned potential PET-OMat, first guess at the structure, which DFT may not use (8 atoms): 9 s on 4 vCPUs (AMD EPYC).", "The learned potential PET-OMat, screening and relaxations of candidate slabs, 3 runs (at most 112 atoms): from 24 s (1 face) to 90 s (13 faces) on 16 vCPUs (Intel Xeon), summing to 2.7 min.", "r²SCAN relaxation in a fixed cell, 4 runs (cell with vacuum): from 21 s (16 atoms, 70 k-points, 6 steps) to 34 s (24 atoms, 50 k-points, 6 steps) on 16 vCPUs (AMD EPYC), summing to 2.0 min.", "r²SCAN single point, 7 runs: from 19 s (8 atoms, 1,680 k-points) to 65 s (24 atoms, 120 k-points, cell with vacuum) on 16 vCPUs, summing to 3.5 min.", "Together these used 2.2 vCPU-hours.", "These runs were for 4 cuts of its faces together."]}}